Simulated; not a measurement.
{"subject": "A step of wet etching: the Sn–O bond of Sn(CH₃)(OH)₂–OSn(OH)₂CH₃, attacked in water by HO₂⁻, keeping its O–O bond, with 3 further water molecules", "context": "The cluster is a free molecule that stands for one site of a tin-oxo resist, with no lattice to hold it. A metal starts with at most four neighbours here, fewer than it has in many solids, and so may react far more easily than its film. Its levels include its uptake of water, which is taken to be fast, so they aren't like for like with a nonmetal's. It can take up only the case's own few waters, which it shares with any second metal, so it may still have too few. The etchant is met in the SC-1 clean. Clusters and etchants are crossed systematically, so this needn't be a workable etch, and one step's rate isn't a film's etch rate.", "cluster_smiles": "[CH3][Sn]([OH])([OH])[O:2][Sn:1]([CH3])([OH])[OH]", "etchant_smiles": "[O-:3]O", "numbered_atoms": "1 is the centre, 2 leaves it, and 3 or an atom like it attacks. Protons on N, O, S and halogens are free to move, so the names are of the starting forms.", "total_charge": -1, "method": {"search": "A learned potential (OrbMol-v2), with a correction for the solvent that we fitted to DFT, searched at random for the complexes, intermediates and saddles, with protons passing directly or by way of the other molecules. It kept only paths on which the named etchant breaks the named bond, though a water may bind the centre too, and which leave the cluster's other bonds whole. So an attack by another of the molecules, on another bond or on a capping group may be faster. It also left out structures with a further bridge to a metal, which can be much lower. Most of that search ran on a quicker network that we taught to copy the potential, which then refined the lowest. A second search tried more of the waters on each metal, and other ways of sharing them and their protons, at the minima and saddles of the likelier paths, and a third did so again at those that then seemed to decide the barrier. DFT converged those that seemed clearly lower, and ωB97M-V chose among them. B3LYP-D4 binds each of a metal's ligands about 10 kJ/mol more weakly than ωB97M-V. That, and its liking for H₃O⁺, were then allowed for in choosing those forms, the paths and the side wells. All structures are closed shells, so no path by way of radicals, or of the solid's own electrons and holes, was searched.", "structures_and_vibrations": "B3LYP-D4 in PySCF, in a C-PCM continuum of water with SMD's radii (but at least 2 Å for metals), then converged the lowest candidates, followed each saddle downhill to both its ends by relaxations in short steps, and gave the vibrations, by differences of its forces. Its basis is def2-SVP on H to F, and def2-TZVP on heavier atoms without the main groups' f functions, with diffuse functions on N, chalcogens and halogens. Every structure, vibration and energy here is from DFT or beyond. ", "energies": "Final energies are single points by PySCF, in the def2-TZVPD basis with density fitting, in SMD's continuum of water at 25 °C, with SMD18's radii for Br and I and at least 2 Å for each metal. Elements past Kr have def2's scalar-relativistic core potentials, and there is no other relativity, no spin–orbit coupling and no counterpoise correction. The second continuum is C-PCM, with 1.2 times the van der Waals radii (1.32 Å for H, and at least 2.4 Å for metals) and no surface tensions. The values in a vacuum are on the same structures. There most ions with two or more negative charges don't bind their last electrons, which only the basis holds in. CCSD(T) is a composite estimate of its basis limit in a vacuum, with ωB97M-V's solvation energy added: Hartree–Fock in quadruple zeta, MP2's correlation extrapolated from triple and quadruple zeta (both by PySCF), and Psi4's DLPNO-CCSD(T) less its local MP2 in triple zeta, with its normal cut-offs, but for a tight one on pairs and looser ones on triples. The bases are jun-cc-pV(n+d)Z for H, B to F and Al to Cl, cc-pwCVnZ for the d block, and aug-cc-pwCVnZ less its highest diffuse shell for the heavier p block, with core potentials from Cu on. The d block's outer cores and the heavier p block's d shells are correlated, and other cores are frozen. On 14 small reactions of ours, the local approximation was 0.014 eV (0.6% of their mean size) from canonical CCSD(T) on average, and at most 0.04 eV (3%), and bound every complex a little too weakly.", "charges_and_bond_orders": "Charges, Wiberg's bond orders (both in intrinsic atomic orbitals) and frontier levels are ωB97M-V's in SMD. Atoms are numbered by their lines in that point's own structure, and angles are in degrees.", "free_energies": "A free energy adds to each method's energy the zero-point and thermal terms of a rigid rotor and harmonic oscillator, with Grimme's free-rotor entropy for soft modes, at 1 mol/L. Each state is the lowest arrangement that was found for it, with no symmetry number or entropy of conformers, so values are for one bond. Changes of conformer and of hydrogen bonds, the moves of protons away from an intermediate's centre or within the reactants' and products' complexes, and a metal's uptake of water are all taken to be fast.", "barriers_and_rates": "The barrier is the largest rise in free energy along the path, from the separate reactants, their complex, or any intermediate that is reached before that rise's top. B3LYP-D4, with estimated thermal terms, judges which minima off the path are so reached. But where such a minimum seemed deep enough to raise the barrier, and its way in lay within about 30 kJ/mol of that top, ωB97M-V at 25 °C settles it for all methods. Every method's barrier is along the path that is lowest by ωB97M-V, which needn't be its own lowest. Rates are Eyring's, with no tunnelling or recrossing. The continuum is that of pure water at 25 °C at every temperature, which is a rough stand-in for a hot or concentrated bath, and its own entropy is counted in the energy. Bringing molecules together costs a gas's entropy here, so a barrier from the separate reactants probably grows too fast with temperature, by roughly 15 kJ/mol in 100 K, and these rates give no reliable activation energy."}, "known_errors": "These calculations missed their check against measurements, in every method. On 31 measured rates of molecules in water, ωB97M-V's barriers are 13 kJ/mol (17%) off on average, which is over a hundredfold in rate. It orders 49 of 53 clearly different pairs of molecules' rates rightly, but its differences are about as far off as the measured ones are large. Against 19 etch rates of Si, Ge and their compounds, each taken as one site's barrier, it's 27 kJ/mol (30%) off, and orders only 16 of 21 clear pairs rightly, so it doesn't predict selectivities. Its 22 activation energies are 30 kJ/mol (51%) too low on average. No molecule tested an oxidation, fluoride's attack on Si, or any bond of Si or Ge but Si–O, and nothing tested HfO₂, ZrO₂, a low-k film or any III–V compound but AlN. For metals, ωB97M-V's barriers are 15 kJ/mol (29%) too low on average for eight exchanges on dissolved Al and Ga. Against nine etch rates of metals' oxides they are 44 (54%) too low, and order only 8 of 14 clear pairs rightly. In our own tests, three new searches in place of the one, with an earlier and less thorough way of following them up, moved 102 barriers by 4 kJ/mol (6%) on average, 13 of them by over 10, and by at most 26. Converging and vibrating the structures again in a triple-zeta basis on every atom moved 21 smaller cases' barriers by 1.2 kJ/mol (1.4%) on average, and by at most 4. The forces leave out the grid's response. Adding it, on a finer grid, moved 34 structures' free energies by 0.3 kJ/mol on average (0.4% of a typical barrier), and by at most 3.", "separate_reactants": {"about": "The zero of every level is the cluster alone at 1 mol/L, and the etchant together with its waters at 1 mol/L, each in the continuum. Its metal has taken up no more water there, so the other levels include any that it then binds. The etchant's waters are arranged as in a further search, for forms with fewer hydrogen bonds, whose softer vibrations lower the free energy. ", "cluster": {"centre": "Sn6", "centre's_charge": 1.85, "centre's_neighbours": [{"atoms": "Sn6–O5", "group": "O(Sn), which leaves", "length_ang": 2.002, "bond_order": 0.67, "charge": -1.05, "hydrogen_bonds_accepted": 0}, {"atoms": "Sn6–C7", "group": "CH₃", "length_ang": 2.119, "bond_order": 0.88, "charge": -0.85, "angle_from_the_leaving_atom": 118}, {"atoms": "Sn6–O8", "group": "OH", "length_ang": 2.014, "bond_order": 0.66, "charge": -0.97, "hydrogen_bonds_accepted": 0, "angle_from_the_leaving_atom": 102}, {"atoms": "Sn6–O9", "group": "OH", "length_ang": 2.014, "bond_order": 0.66, "charge": -0.97, "hydrogen_bonds_accepted": 0, "angle_from_the_leaving_atom": 102}], "highest_filled_eV": -10.614, "lowest_empty_eV": 0.125}, "etchant_with_its_waters": {"molecules": "HO₂⁻ + 3 H₂O", "highest_filled_eV": -8.871, "imaginary_modes_counted_as_real_per_cm": ["54i"]}}, "mechanism": "binding first: the metal takes a new group, beside its waters or in place of one, and the bond breaks afterwards", "lowest_path_found": [{"point": "the reactants' complex", "molecules": "Sn₂C₂H₁₃O₇⁻ + H₂O₂ + H₂O", "free_energy_at_25_C_kJ_per_mol": {"ωB97M-V": -44.5, "PBE0-D3(BJ)": -34.3, "r²SCAN-D4": -50.4, "LC-ωPBE-D3(BJ)": -39.6, "ωB97M-V in C-PCM": -65.6}, "energy_without_thermal_terms_by_ωB97M-V_kJ_per_mol": -130.9, "centre": "Sn6", "centre's_charge": 1.84, "centre's_neighbours": [{"atoms": "Sn6–O5", "group": "OH(Sn), which leaves", "length_ang": 2.223, "bond_order": 0.35, "charge": -0.89, "hydrogen_bonds_accepted": 0}, {"atoms": "Sn6–C7", "group": "CH₃", "length_ang": 2.133, "bond_order": 0.82, "charge": -0.88, "angle_from_the_leaving_atom": 92}, {"atoms": "Sn6–O8", "group": "OH", "length_ang": 2.046, "bond_order": 0.57, "charge": -0.92, "hydrogen_bonds_accepted": 1, "angle_from_the_leaving_atom": 79}, {"atoms": "Sn6–O9", "group": "OH", "length_ang": 2.026, "bond_order": 0.62, "charge": -0.94, "hydrogen_bonds_accepted": 1, "angle_from_the_leaving_atom": 87}, {"atoms": "Sn6–O12", "group": "OH", "length_ang": 2.077, "bond_order": 0.56, "charge": -1.0, "hydrogen_bonds_accepted": 0, "angle_from_the_leaving_atom": 169}]}, {"point": "saddle 1", "what": "Between the two ends of its descents, Sn6–O11 forms, H26 moves from O11 to O12 and H29 moves from O12 to O13.", "unstable_mode_per_cm": "825i", "that_mode_mostly_changes": ["O12–H29", "O13–H29", "O12–H26", "O11–H26"], "free_energy_at_25_C_kJ_per_mol": {"ωB97M-V": -9.6, "PBE0-D3(BJ)": -4.0, "r²SCAN-D4": -32.5, "LC-ωPBE-D3(BJ)": -6.6, "ωB97M-V in C-PCM": -34.1}, "energy_without_thermal_terms_by_ωB97M-V_kJ_per_mol": -84.4, "centre": "Sn6", "centre's_charge": 1.81, "centre's_neighbours": [{"atoms": "Sn6–O5", "group": "OH(Sn), which leaves", "length_ang": 2.156, "bond_order": 0.41, "charge": -0.88, "hydrogen_bonds_accepted": 0}, {"atoms": "Sn6–C7", "group": "CH₃", "length_ang": 2.144, "bond_order": 0.8, "charge": -0.88, "angle_from_the_leaving_atom": 95}, {"atoms": "Sn6–O8", "group": "OH", "length_ang": 2.096, "bond_order": 0.51, "charge": -0.93, "hydrogen_bonds_accepted": 1, "angle_from_the_leaving_atom": 159}, {"atoms": "Sn6–O9", "group": "OH", "length_ang": 2.061, "bond_order": 0.55, "charge": -0.93, "hydrogen_bonds_accepted": 1, "angle_from_the_leaving_atom": 95}, {"atoms": "Sn6–O11", "group": "OH(O)", "length_ang": 2.41, "bond_order": 0.24, "charge": -0.46, "hydrogen_bonds_accepted": 0, "angle_from_the_leaving_atom": 84}, {"atoms": "Sn6–O13", "group": "OH₂", "length_ang": 2.149, "bond_order": 0.43, "charge": -0.8, "hydrogen_bonds_accepted": 0, "angle_from_the_leaving_atom": 81}], "other_changing_bonds": [{"atoms": "O11–H26", "length_ang": 1.122, "bond_order": 0.52}, {"atoms": "O12–H26", "length_ang": 1.324, "bond_order": 0.34}, {"atoms": "O12–H29", "length_ang": 1.291, "bond_order": 0.36}, {"atoms": "O13–H29", "length_ang": 1.146, "bond_order": 0.49}]}, {"point": "intermediate 1", "what": "an intermediate with the bond whole, and a new group other than water on the metal", "molecules": "Sn₂C₂H₁₃O₈⁻ + 2 H₂O", "free_energy_at_25_C_kJ_per_mol": {"ωB97M-V": -35.5, "PBE0-D3(BJ)": -25.1, "r²SCAN-D4": -44.8, "LC-ωPBE-D3(BJ)": -28.1, "ωB97M-V in C-PCM": -54.9}, "energy_without_thermal_terms_by_ωB97M-V_kJ_per_mol": -126.3, "centre": "Sn6", "centre's_charge": 1.83, "centre's_neighbours": [{"atoms": "Sn6–O5", "group": "OH(Sn), which leaves", "length_ang": 2.09, "bond_order": 0.49, "charge": -0.88, "hydrogen_bonds_accepted": 0}, {"atoms": "Sn6–C7", "group": "CH₃", "length_ang": 2.134, "bond_order": 0.83, "charge": -0.87, "angle_from_the_leaving_atom": 116}, {"atoms": "Sn6–O8", "group": "OH", "length_ang": 2.081, "bond_order": 0.52, "charge": -0.94, "hydrogen_bonds_accepted": 1, "angle_from_the_leaving_atom": 86}, {"atoms": "Sn6–O9", "group": "OH", "length_ang": 2.03, "bond_order": 0.62, "charge": -0.91, "hydrogen_bonds_accepted": 1, "angle_from_the_leaving_atom": 117}, {"atoms": "Sn6–O11", "group": "O(O)", "length_ang": 2.184, "bond_order": 0.42, "charge": -0.58, "hydrogen_bonds_accepted": 1, "angle_from_the_leaving_atom": 85}]}, {"point": "saddle 2", "what": "Between the two ends of its descents, Sn6–O5 breaks.", "unstable_mode_per_cm": "54i", "that_mode_mostly_changes": ["O5–Sn6"], "free_energy_at_25_C_kJ_per_mol": {"ωB97M-V": -13.5, "PBE0-D3(BJ)": -2.5, "r²SCAN-D4": -26.3, "LC-ωPBE-D3(BJ)": -4.3, "ωB97M-V in C-PCM": -31.4}, "energy_without_thermal_terms_by_ωB97M-V_kJ_per_mol": -101.0, "centre": "Sn6", "centre's_charge": 1.8, "centre's_neighbours": [{"atoms": "Sn6–O5", "group": "OH(Sn), which leaves", "length_ang": 2.88, "bond_order": 0.09, "charge": -0.88, "hydrogen_bonds_accepted": 1}, {"atoms": "Sn6–C7", "group": "CH₃", "length_ang": 2.131, "bond_order": 0.82, "charge": -0.86, "angle_from_the_leaving_atom": 80}, {"atoms": "Sn6–O8", "group": "OH", "length_ang": 2.036, "bond_order": 0.61, "charge": -0.97, "hydrogen_bonds_accepted": 0, "angle_from_the_leaving_atom": 166}, {"atoms": "Sn6–O9", "group": "OH₂", "length_ang": 2.297, "bond_order": 0.29, "charge": -0.75, "hydrogen_bonds_accepted": 0, "angle_from_the_leaving_atom": 90}, {"atoms": "Sn6–O10", "group": "O(O)", "length_ang": 2.088, "bond_order": 0.54, "charge": -0.57, "hydrogen_bonds_accepted": 0, "angle_from_the_leaving_atom": 67}, {"atoms": "Sn6–O12", "group": "OH", "length_ang": 2.073, "bond_order": 0.55, "charge": -0.93, "hydrogen_bonds_accepted": 1, "angle_from_the_leaving_atom": 87}]}, {"point": "the products' complex", "molecules": "SnCH₈O₅ + SnCH₇O₄⁻ + H₂O", "free_energy_at_25_C_kJ_per_mol": {"ωB97M-V": -15.6, "PBE0-D3(BJ)": -8.1, "r²SCAN-D4": -30.6, "LC-ωPBE-D3(BJ)": -7.6, "ωB97M-V in C-PCM": -29.6}, "energy_without_thermal_terms_by_ωB97M-V_kJ_per_mol": -105.6, "centre": "Sn6", "centre's_charge": 1.83, "centre's_neighbours": [{"atoms": "Sn6–O5", "group": "OH(Sn), which leaves", "length_ang": 3.864, "bond_order": 0, "charge": -0.93, "hydrogen_bonds_accepted": 1}, {"atoms": "Sn6–C7", "group": "CH₃", "length_ang": 2.126, "bond_order": 0.85, "charge": -0.87}, {"atoms": "Sn6–O9", "group": "OH₂", "length_ang": 2.311, "bond_order": 0.28, "charge": -0.75, "hydrogen_bonds_accepted": 0}, {"atoms": "Sn6–O10", "group": "O(O)", "length_ang": 2.08, "bond_order": 0.54, "charge": -0.56, "hydrogen_bonds_accepted": 1}, {"atoms": "Sn6–O12", "group": "OH", "length_ang": 2.046, "bond_order": 0.6, "charge": -0.98, "hydrogen_bonds_accepted": 0}, {"atoms": "Sn6–O14", "group": "OH", "length_ang": 2.03, "bond_order": 0.61, "charge": -0.9, "hydrogen_bonds_accepted": 1}]}], "barrier": {"at_25_C_kJ_per_mol": {"ωB97M-V": 34.9, "PBE0-D3(BJ)": 31.8, "r²SCAN-D4": 24.2, "LC-ωPBE-D3(BJ)": 35.3, "ωB97M-V in C-PCM": 36.0}, "range_over_the_methods_kJ_per_mol": 11.8, "that_range_as_percent_of_ωB97M-V's_barrier": 34, "by_ωB97M-V_it_runs": "from the reactants' complex to saddle 1", "its_parts_by_ωB97M-V_kJ_per_mol": {"energy_in_a_vacuum": 11.2, "the_continuum": 35.4, "zero_point_energy": -16.3, "thermal_enthalpy": -3.4, "minus_T_times_entropy": 8.1}, "the_same_rise_by_the_structures'_B3LYP-D4_kJ_per_mol": 35.2}, "rates": [{"celsius": 25, "barrier_by_ωB97M-V_kJ_per_mol": 34.9, "log10_of_the_rate_per_second_with_1_mol_per_L_of_etchant": {"ωB97M-V": 6.7, "PBE0-D3(BJ)": 7.2, "r²SCAN-D4": 8.6, "LC-ωPBE-D3(BJ)": 6.6, "ωB97M-V in C-PCM": 6.5}}, {"celsius": 80, "barrier_by_ωB97M-V_kJ_per_mol": 36.1, "log10_of_the_rate_per_second_with_1_mol_per_L_of_etchant": {"ωB97M-V": 7.5, "PBE0-D3(BJ)": 8.1, "r²SCAN-D4": 9.2, "LC-ωPBE-D3(BJ)": 7.6, "ωB97M-V in C-PCM": 7.5}}], "another_path": {"mechanism": "binding first: the metal takes a new group, beside its waters or in place of one, and the bond breaks afterwards", "points": ["the reactants' complex", {"point": "saddle 3", "what": "Between the two ends of its descents, Sn6–O10 forms and H31 moves from O10 to O14.", "unstable_mode_per_cm": "506i", "that_mode_mostly_changes": ["O14–H31", "O10–H31"], "free_energy_at_25_C_kJ_per_mol": {"ωB97M-V": -24.1, "PBE0-D3(BJ)": -18.2, "r²SCAN-D4": -37.3, "LC-ωPBE-D3(BJ)": -20.4, "ωB97M-V in C-PCM": -44.1}, "energy_without_thermal_terms_by_ωB97M-V_kJ_per_mol": -101.8, "note": "By ωB97M-V, with the thermal terms, it lies under a neighbouring minimum, and so is no barrier from that side.", "centre": "Sn6", "centre's_charge": 1.82, "centre's_neighbours": [{"atoms": "Sn6–O5", "group": "O(Sn), which leaves", "length_ang": 2.007, "bond_order": 0.64, "charge": -1.04, "hydrogen_bonds_accepted": 1}, {"atoms": "Sn6–C7", "group": "CH₃", "length_ang": 2.127, "bond_order": 0.82, "charge": -0.87, "angle_from_the_leaving_atom": 122}, {"atoms": "Sn6–O8", "group": "OH", "length_ang": 2.059, "bond_order": 0.56, "charge": -0.93, "hydrogen_bonds_accepted": 1, "angle_from_the_leaving_atom": 97}, {"atoms": "Sn6–O9", "group": "OH", "length_ang": 2.014, "bond_order": 0.66, "charge": -0.94, "hydrogen_bonds_accepted": 0, "angle_from_the_leaving_atom": 108}, {"atoms": "Sn6–O10", "group": "OH(O)", "length_ang": 2.455, "bond_order": 0.21, "charge": -0.48, "hydrogen_bonds_accepted": 0, "angle_from_the_leaving_atom": 76}], "other_changing_bonds": [{"atoms": "Sn2–O14", "length_ang": 2.251, "bond_order": 0.35}, {"atoms": "O10–H31", "length_ang": 1.169, "bond_order": 0.46}, {"atoms": "O14–H31", "length_ang": 1.257, "bond_order": 0.39}]}, {"point": "intermediate 2", "what": "an intermediate with the bond whole, and a new group other than water on the metal", "molecules": "Sn₂C₂H₁₁O₇⁻ + 3 H₂O", "free_energy_at_25_C_kJ_per_mol": {"ωB97M-V": -23.8, "PBE0-D3(BJ)": -21.7, "r²SCAN-D4": -36.5, "LC-ωPBE-D3(BJ)": -17.0, "ωB97M-V in C-PCM": -43.0}, "energy_without_thermal_terms_by_ωB97M-V_kJ_per_mol": -117.4, "centre": "Sn6", "centre's_charge": 1.8, "centre's_neighbours": [{"atoms": "Sn6–O5", "group": "O(Sn), which leaves", "length_ang": 2.029, "bond_order": 0.6, "charge": -1.02, "hydrogen_bonds_accepted": 1}, {"atoms": "Sn6–C7", "group": "CH₃", "length_ang": 2.142, "bond_order": 0.81, "charge": -0.87, "angle_from_the_leaving_atom": 117}, {"atoms": "Sn6–O8", "group": "OH", "length_ang": 2.038, "bond_order": 0.6, "charge": -0.92, "hydrogen_bonds_accepted": 1, "angle_from_the_leaving_atom": 108}, {"atoms": "Sn6–O9", "group": "OH", "length_ang": 2.099, "bond_order": 0.5, "charge": -0.93, "hydrogen_bonds_accepted": 1, "angle_from_the_leaving_atom": 93}, {"atoms": "Sn6–O10", "group": "O(O)", "length_ang": 2.208, "bond_order": 0.4, "charge": -0.59, "hydrogen_bonds_accepted": 1, "angle_from_the_leaving_atom": 92}]}, {"point": "saddle 4", "what": "Between the two ends of its descents, H31 moves from O14 to O10.", "unstable_mode_per_cm": "462i", "that_mode_mostly_changes": ["O14–H31", "O10–H31"], "free_energy_at_25_C_kJ_per_mol": {"ωB97M-V": -26.2, "PBE0-D3(BJ)": -20.7, "r²SCAN-D4": -38.9, "LC-ωPBE-D3(BJ)": -22.4, "ωB97M-V in C-PCM": -45.5}, "energy_without_thermal_terms_by_ωB97M-V_kJ_per_mol": -103.4, "note": "By ωB97M-V, with the thermal terms, it lies under a neighbouring minimum, and so is no barrier from that side.", "centre": "Sn6", "centre's_charge": 1.82, "centre's_neighbours": [{"atoms": "Sn6–O5", "group": "O(Sn), which leaves", "length_ang": 1.981, "bond_order": 0.7, "charge": -1.05, "hydrogen_bonds_accepted": 0}, {"atoms": "Sn6–C7", "group": "CH₃", "length_ang": 2.129, "bond_order": 0.82, "charge": -0.87, "angle_from_the_leaving_atom": 129}, {"atoms": "Sn6–O8", "group": "OH", "length_ang": 2.07, "bond_order": 0.54, "charge": -0.94, "hydrogen_bonds_accepted": 1, "angle_from_the_leaving_atom": 90}, {"atoms": "Sn6–O9", "group": "OH", "length_ang": 2.035, "bond_order": 0.6, "charge": -0.91, "hydrogen_bonds_accepted": 1, "angle_from_the_leaving_atom": 106}, {"atoms": "Sn6–O10", "group": "OH(O)", "length_ang": 2.417, "bond_order": 0.23, "charge": -0.48, "hydrogen_bonds_accepted": 0, "angle_from_the_leaving_atom": 85}], "other_changing_bonds": [{"atoms": "Sn2–O14", "length_ang": 2.234, "bond_order": 0.36}, {"atoms": "O10–H31", "length_ang": 1.169, "bond_order": 0.46}, {"atoms": "O14–H31", "length_ang": 1.254, "bond_order": 0.39}], "other_imaginary_modes_counted_as_real_per_cm": ["20i"]}, {"point": "intermediate 3", "what": "an intermediate with the bond whole, and a new group other than water on the metal", "molecules": "Sn₂C₂H₁₃O₈⁻ + 2 H₂O", "free_energy_at_25_C_kJ_per_mol": {"ωB97M-V": -21.3, "PBE0-D3(BJ)": -14.3, "r²SCAN-D4": -30.1, "LC-ωPBE-D3(BJ)": -17.0, "ωB97M-V in C-PCM": -40.4}, "energy_without_thermal_terms_by_ωB97M-V_kJ_per_mol": -102.7, "centre": "Sn6", "centre's_charge": 1.83, "centre's_neighbours": [{"atoms": "Sn6–O5", "group": "O(Sn), which leaves", "length_ang": 1.991, "bond_order": 0.66, "charge": -1.01, "hydrogen_bonds_accepted": 1}, {"atoms": "Sn6–C7", "group": "CH₃", "length_ang": 2.127, "bond_order": 0.83, "charge": -0.87, "angle_from_the_leaving_atom": 120}, {"atoms": "Sn6–O8", "group": "OH", "length_ang": 2.014, "bond_order": 0.65, "charge": -0.96, "hydrogen_bonds_accepted": 0, "angle_from_the_leaving_atom": 107}, {"atoms": "Sn6–O9", "group": "OH", "length_ang": 2.037, "bond_order": 0.61, "charge": -0.97, "hydrogen_bonds_accepted": 0, "angle_from_the_leaving_atom": 98}, {"atoms": "Sn6–O10", "group": "OH(O)", "length_ang": 2.614, "bond_order": 0.14, "charge": -0.42, "hydrogen_bonds_accepted": 0, "angle_from_the_leaving_atom": 88}]}, {"point": "saddle 5", "what": "Between the two ends of its descents, H26 moves from O11 to O12 and H28 moves from O12 to O5.", "unstable_mode_per_cm": "830i", "that_mode_mostly_changes": ["O12–H28", "O5–H28"], "free_energy_at_25_C_kJ_per_mol": {"ωB97M-V": -2.7, "PBE0-D3(BJ)": -0.4, "r²SCAN-D4": -22.7, "LC-ωPBE-D3(BJ)": -1.0, "ωB97M-V in C-PCM": -22.2}, "energy_without_thermal_terms_by_ωB97M-V_kJ_per_mol": -77.5, "centre": "Sn6", "centre's_charge": 1.82, "centre's_neighbours": [{"atoms": "Sn6–O5", "group": "OH(Sn), which leaves", "length_ang": 2.022, "bond_order": 0.62, "charge": -0.94, "hydrogen_bonds_accepted": 0}, {"atoms": "Sn6–C7", "group": "CH₃", "length_ang": 2.127, "bond_order": 0.84, "charge": -0.86, "angle_from_the_leaving_atom": 118}, {"atoms": "Sn6–O8", "group": "OH", "length_ang": 2.022, "bond_order": 0.63, "charge": -0.9, "hydrogen_bonds_accepted": 1, "angle_from_the_leaving_atom": 114}, {"atoms": "Sn6–O9", "group": "OH", "length_ang": 2.052, "bond_order": 0.57, "charge": -0.93, "hydrogen_bonds_accepted": 1, "angle_from_the_leaving_atom": 90}, {"atoms": "Sn6–O11", "group": "OH(O)", "length_ang": 2.459, "bond_order": 0.21, "charge": -0.45, "hydrogen_bonds_accepted": 0, "angle_from_the_leaving_atom": 80}], "other_changing_bonds": [{"atoms": "O5–H28", "length_ang": 1.16, "bond_order": 0.48}, {"atoms": "O11–H26", "length_ang": 1.089, "bond_order": 0.56}, {"atoms": "O12–H26", "length_ang": 1.389, "bond_order": 0.29}, {"atoms": "O12–H28", "length_ang": 1.281, "bond_order": 0.37}]}, "intermediate 1", "saddle 2", "the products' complex"], "barrier_at_25_C_kJ_per_mol": {"ωB97M-V": 41.8, "PBE0-D3(BJ)": 33.9, "r²SCAN-D4": 27.8, "LC-ωPBE-D3(BJ)": 38.5, "ωB97M-V in C-PCM": 43.4}}, "other_minima": [{"point": "intermediate 4", "what": "an intermediate with the bond whole, and a new group other than water on the metal", "molecules": "Sn₂C₂H₁₅O₉⁻ + H₂O", "free_energy_at_25_C_kJ_per_mol": {"ωB97M-V": -32.0, "PBE0-D3(BJ)": -17.9, "r²SCAN-D4": -40.4, "LC-ωPBE-D3(BJ)": -25.2, "ωB97M-V in C-PCM": -51.4}, "energy_without_thermal_terms_by_ωB97M-V_kJ_per_mol": -114.2, "centre": "Sn6", "centre's_charge": 1.81, "centre's_neighbours": [{"atoms": "Sn6–O5", "group": "OH(Sn), which leaves", "length_ang": 2.29, "bond_order": 0.29, "charge": -0.86, "hydrogen_bonds_accepted": 0}, {"atoms": "Sn6–C7", "group": "CH₃", "length_ang": 2.138, "bond_order": 0.8, "charge": -0.87, "angle_from_the_leaving_atom": 92}, {"atoms": "Sn6–O8", "group": "OH", "length_ang": 2.064, "bond_order": 0.55, "charge": -0.94, "hydrogen_bonds_accepted": 1, "angle_from_the_leaving_atom": 87}, {"atoms": "Sn6–O9", "group": "OH", "length_ang": 2.071, "bond_order": 0.54, "charge": -0.91, "hydrogen_bonds_accepted": 1, "angle_from_the_leaving_atom": 81}, {"atoms": "Sn6–O10", "group": "OH(O)", "length_ang": 2.444, "bond_order": 0.21, "charge": -0.43, "hydrogen_bonds_accepted": 0, "angle_from_the_leaving_atom": 81}, {"atoms": "Sn6–O12", "group": "OH", "length_ang": 2.065, "bond_order": 0.57, "charge": -0.99, "hydrogen_bonds_accepted": 0, "angle_from_the_leaving_atom": 166}]}], "ways_into_side_wells": [{"from": "intermediate 1", "to": "intermediate 4", "point": "saddle 6", "what": "Between the two ends of its descents, H31 moves from O14 to O10.", "unstable_mode_per_cm": "387i", "that_mode_mostly_changes": ["O14–H31", "O10–H31"], "free_energy_at_25_C_kJ_per_mol": {"ωB97M-V": -36.3, "PBE0-D3(BJ)": -17.5, "r²SCAN-D4": -49.7, "LC-ωPBE-D3(BJ)": -28.4, "ωB97M-V in C-PCM": -55.9}, "energy_without_thermal_terms_by_ωB97M-V_kJ_per_mol": -106.4, "note": "By ωB97M-V, with the thermal terms, it lies under a neighbouring minimum, and so is no barrier from that side.", "centre": "Sn6", "centre's_charge": 1.82, "centre's_neighbours": [{"atoms": "Sn6–O5", "group": "OH(Sn), which leaves", "length_ang": 2.229, "bond_order": 0.33, "charge": -0.86, "hydrogen_bonds_accepted": 0}, {"atoms": "Sn6–C7", "group": "CH₃", "length_ang": 2.146, "bond_order": 0.78, "charge": -0.88, "angle_from_the_leaving_atom": 90}, {"atoms": "Sn6–O8", "group": "OH", "length_ang": 2.106, "bond_order": 0.47, "charge": -0.86, "hydrogen_bonds_accepted": 2, "angle_from_the_leaving_atom": 83}, {"atoms": "Sn6–O9", "group": "OH", "length_ang": 2.069, "bond_order": 0.55, "charge": -1.0, "hydrogen_bonds_accepted": 0, "angle_from_the_leaving_atom": 84}, {"atoms": "Sn6–O10", "group": "OH(O)", "length_ang": 2.335, "bond_order": 0.27, "charge": -0.47, "hydrogen_bonds_accepted": 0, "angle_from_the_leaving_atom": 87}, {"atoms": "Sn6–O12", "group": "OH", "length_ang": 2.078, "bond_order": 0.55, "charge": -0.99, "hydrogen_bonds_accepted": 0, "angle_from_the_leaving_atom": 172}], "other_changing_bonds": [{"atoms": "O10–H31", "length_ang": 1.177, "bond_order": 0.45}, {"atoms": "O14–H31", "length_ang": 1.236, "bond_order": 0.4}], "other_imaginary_modes_counted_as_real_per_cm": ["61i"]}], "net_reaction": {"about": "That bond's reaction with the neutral reagent, between separate molecules in the continuum with no explicit water, each at 1 mol/L but for water, which is pure. Against eight measured equilibria, ωB97M-V's net reactions are 28 kJ/mol (109%) too favourable for the four in which HF replaces a borate's OH, and 6 (47%) off on average for the rest.", "smiles": "OO + [CH3][Sn]([OH])([OH])[O][Sn]([CH3])([OH])[OH] >> [CH3][Sn]([OH])([OH])[OH] + [CH3][Sn]([OH])([OH])[O]O", "free_energy_at_25_C_kJ_per_mol": {"ωB97M-V": -0.4, "PBE0-D3(BJ)": 0.1, "r²SCAN-D4": -1.4, "LC-ωPBE-D3(BJ)": -0.4, "CCSD(T)": 4.6, "ωB97M-V in C-PCM": 4.4}, "energy_without_thermal_terms_by_ωB97M-V_kJ_per_mol": 26.3}, "other_saddles_or_held_points": {"about": "These are the structures' own B3LYP-D4 energies, with no thermal terms, above the reactants' complex. None is on the paths above.", "list": [{"between": ["the reactants' complex", "intermediate 3"], "is_a_saddle": false, "energy_kJ_per_mol": 25.3, "changing_bonds_ang": ["Sn–O 4.25"]}, {"between": ["intermediate 2", "intermediate 1"], "is_a_saddle": true, "energy_kJ_per_mol": 43.4, "changing_bonds_ang": ["O–H 1.03", "O–H 1.14", "O–H 1.56", "O–H 1.29"]}, {"between": ["the products' complex", "intermediate 4"], "is_a_saddle": true, "energy_kJ_per_mol": 46.9, "changing_bonds_ang": ["O–Sn 2.89", "O–H 1.09", "O–H 1.38"]}]}, "starts_in_the_search": 10042, "series": ["Sn(OH)–OSn(OH)₂CH₃, with OH or CH₃ on the centre, in which what changes is the number of CH₃ groups on the centre", "Sn(CH₃)(OH)₂–OSn(OH)₂CH₃ with each etchant"], "structures_ang": {"the separate cluster": ["C 0.478 3.279 -1.339", "Sn 0.606 1.478 -0.224", "O 2.333 0.437 -0.178", "O 0.247 1.536 1.766", "O -0.559 -0.029 -0.794", "Sn -0.592 -1.748 0.231", "C -1.932 -3.265 -0.394", "O 1.352 -2.274 0.199", "O -0.909 -1.100 2.112", "H 0.717 3.039 -2.384", "H 1.204 3.986 -0.918", "H -0.548 3.657 -1.242", "H 3.039 0.895 0.306", "H -0.329 2.275 2.018", "H -1.854 -4.095 0.322", "H -2.945 -2.843 -0.394", "H -1.639 -3.589 -1.401", "H 1.882 -1.450 0.131", "H -0.551 -0.188 2.183"], "the reactants' complex": ["C -3.280 0.955 0.183", "Sn -1.203 0.853 0.660", "O 0.120 2.322 0.173", "O -0.268 -0.797 1.376", "O -0.654 0.080 -1.317", "Sn 1.316 -0.712 -1.974", "C 0.745 -0.639 -4.028", "O 0.704 -2.209 -0.723", "O 2.170 0.812 -0.947", "O -0.472 -0.241 4.412", "O -1.028 -1.431 3.796", "O 3.184 -1.586 -2.224", "O 2.446 -0.092 1.686", "O -1.220 1.526 2.655", "H -3.390 1.450 -0.792", "H -3.801 1.521 0.967", "H -3.666 -0.072 0.130", "H 0.331 2.853 0.957", "H 0.030 -1.412 0.656", "H 0.400 0.377 -4.261", "H -0.073 -1.356 -4.183", "H 1.611 -0.905 -4.649", "H 1.442 -2.810 -0.536", "H 1.484 1.436 -0.609", "H -1.051 0.627 -2.013", "H 3.683 -1.601 -1.393", "H -0.724 -1.330 2.843", "H 2.502 0.227 0.756", "H 1.500 -0.349 1.752", "H -2.037 2.009 2.852", "H -0.799 0.494 3.795"], "saddle 1": ["C 2.520 -0.967 2.786", "Sn 0.901 -1.810 1.684", "O -1.048 -1.257 1.944", "O 1.061 -2.907 0.003", "O 0.836 0.039 0.398", "Sn -0.258 0.402 -1.423", "C 1.477 0.892 -2.584", "O -1.670 1.239 -2.727", "O -0.489 -1.595 -1.877", "O -0.825 3.503 -1.713", "O -0.320 2.679 -0.634", "O -2.178 2.433 0.918", "O -1.917 0.230 -0.067", "O 0.681 -3.505 2.870", "H 3.265 -0.574 2.081", "H 2.959 -1.747 3.421", "H 2.122 -0.149 3.403", "H -1.558 -1.975 2.350", "H 0.556 -2.466 -0.724", "H 1.928 -0.042 -2.946", "H 2.192 1.433 -1.949", "H 1.174 1.520 -3.433", "H -2.575 1.038 -2.443", "H -1.382 -1.906 -1.660", "H -1.673 -0.381 0.686", "H -1.163 2.686 0.106", "H -2.967 2.878 0.576", "H 1.735 0.394 0.307", "H -2.138 1.240 0.427", "H 0.050 -4.133 2.485", "H -1.294 2.806 -2.265"], "intermediate 1": ["C 2.538 0.429 -2.404", "Sn 1.885 -0.515 -0.609", "O 1.716 0.585 1.106", "O 0.988 -2.318 -0.495", "O -0.192 0.293 -0.941", "Sn -1.870 -0.097 0.242", "C -3.727 0.632 -0.516", "O -1.754 -2.042 -0.492", "O -1.528 -0.947 2.054", "O -0.416 1.633 2.312", "O -1.376 1.788 1.228", "O -0.095 3.095 -0.712", "O 0.499 -2.816 2.193", "O 3.682 -1.350 -0.007", "H 3.630 0.337 -2.477", "H 2.240 1.486 -2.366", "H 2.052 -0.067 -3.255", "H 2.477 0.431 1.686", "H 0.005 -2.260 -0.604", "H -4.530 0.288 0.150", "H -3.870 0.227 -1.527", "H -3.691 1.729 -0.537", "H -2.107 -2.082 -1.394", "H -1.208 -0.230 2.632", "H -0.250 -2.173 2.209", "H -0.573 2.755 0.096", "H 0.788 3.340 -0.399", "H -0.088 1.270 -1.027", "H 0.807 -2.742 1.261", "H 3.560 -1.963 0.734", "H 0.407 1.285 1.857"], "saddle 2": ["C 3.859 0.396 -1.465", "Sn 2.010 0.174 -0.414", "O 1.813 0.702 1.566", "O 2.338 -1.819 0.117", "O 0.194 -0.414 -1.143", "Sn -2.004 -0.075 0.686", "C -1.080 -1.798 1.533", "O -3.497 0.649 1.866", "O -0.696 1.295 1.986", "O -1.846 1.495 -0.682", "O -1.168 2.687 -0.214", "O -3.208 -0.985 -0.735", "O 1.262 2.125 -0.863", "O -1.361 -2.408 -2.213", "H 4.549 -0.399 -1.154", "H 4.278 1.385 -1.236", "H 3.654 0.320 -2.542", "H 2.090 -0.036 2.132", "H 1.543 -2.225 0.494", "H -0.094 -1.515 1.920", "H -1.728 -2.151 2.348", "H -0.991 -2.562 0.751", "H -4.358 0.427 1.480", "H 0.284 1.052 1.882", "H -0.198 2.513 -0.493", "H -0.643 -1.807 -1.907", "H -0.789 2.142 1.494", "H 1.899 2.820 -0.638", "H -3.705 -0.342 -1.266", "H -0.266 0.353 -1.527", "H -2.141 -2.001 -1.766"], "the products' complex": ["C 4.107 1.023 -1.120", "Sn 2.189 0.298 -0.511", "O 1.497 0.521 1.417", "O 2.843 -1.628 -0.014", "O 0.819 -0.521 -1.781", "Sn -2.294 -0.409 0.506", "C -4.062 0.261 1.477", "O 0.119 -2.995 -0.857", "O -1.006 1.088 1.706", "O -1.629 0.713 -1.114", "O -1.369 2.106 -0.801", "O -2.921 -1.803 -0.855", "O 1.196 2.185 -0.745", "O -1.055 -1.789 1.332", "H 4.814 0.185 -1.188", "H 4.452 1.752 -0.373", "H 4.004 1.517 -2.096", "H 1.708 -0.281 1.921", "H 2.103 -2.257 -0.047", "H -3.989 0.007 2.543", "H -4.129 1.349 1.347", "H -4.923 -0.240 1.016", "H 0.371 -2.141 -1.291", "H -0.011 0.871 1.612", "H -1.121 1.912 1.192", "H -0.265 -2.687 -0.005", "H -0.343 2.145 -0.811", "H 1.502 2.607 -1.562", "H -2.174 -2.348 -1.155", "H -0.030 -0.035 -1.680", "H -0.402 -1.406 1.938"], "saddle 3": ["C 2.928 -0.650 -2.112", "Sn 1.030 -0.156 -1.269", "O 0.801 1.816 -1.937", "O -0.795 -0.449 -2.117", "O 0.929 0.408 0.664", "Sn -0.632 0.061 1.878", "C -2.351 -1.014 1.234", "O -1.342 1.992 1.959", "O 0.036 0.161 3.775", "O 0.601 -2.062 1.858", "O 1.983 -1.675 2.080", "O -1.130 3.136 -0.536", "O -2.850 1.343 -1.823", "O 0.664 -2.258 -0.551", "H 2.757 -1.208 -3.043", "H 3.476 -1.273 -1.392", "H 3.475 0.279 -2.320", "H 1.647 2.287 -1.888", "H -1.071 -1.358 -1.925", "H -2.918 -1.325 2.122", "H -2.949 -0.336 0.611", "H -2.022 -1.887 0.658", "H -0.819 2.537 2.568", "H 0.615 -0.591 3.975", "H 2.006 -0.818 1.582", "H -0.379 2.679 -0.999", "H -1.163 2.742 0.370", "H -2.147 0.661 -1.946", "H -2.366 2.063 -1.359", "H 1.378 -2.854 -0.822", "H 0.611 -2.252 0.705"], "intermediate 2": ["C 0.907 -2.339 3.103", "Sn 1.323 -1.270 1.318", "O 2.142 0.570 1.527", "O 2.696 -2.123 0.131", "O -0.263 -0.901 0.166", "Sn -0.126 0.005 -1.645", "C -0.074 -1.253 -3.377", "O 0.110 2.006 -1.342", "O -2.173 0.466 -1.687", "O 2.081 -0.068 -1.604", "O 2.740 1.110 -1.058", "O 0.000 2.366 1.435", "O -1.938 0.391 1.910", "O -3.634 1.697 0.130", "H 1.827 -2.377 3.700", "H 0.113 -1.804 3.639", "H 0.579 -3.350 2.826", "H 1.422 1.245 1.605", "H 2.697 -1.526 -0.656", "H 0.020 -0.615 -4.266", "H 0.791 -1.926 -3.300", "H -1.010 -1.826 -3.420", "H 1.077 2.149 -1.322", "H -2.684 -0.278 -2.041", "H 2.638 0.976 -0.075", "H -0.700 1.738 1.727", "H -0.031 2.303 0.450", "H -1.419 -0.129 1.245", "H -2.623 0.852 1.374", "H -3.084 1.272 -0.596", "H -3.404 2.638 0.103"], "saddle 4": ["C 2.969 -0.463 -2.392", "Sn 1.081 -0.130 -1.449", "O 0.737 1.848 -2.076", "O -0.763 -0.496 -2.227", "O 0.951 0.396 0.476", "Sn -0.494 0.016 1.776", "C -2.460 -0.706 1.399", "O -0.712 2.041 2.146", "O 0.425 -0.421 3.538", "O 0.155 -2.296 1.505", "O 1.343 -2.575 2.293", "O -0.984 3.128 -0.402", "O -2.760 1.293 -1.584", "O 0.913 -2.260 -0.793", "H 3.541 -1.188 -1.798", "H 3.502 0.495 -2.458", "H 2.781 -0.863 -3.398", "H 1.578 2.321 -2.167", "H -1.005 -1.419 -2.057", "H -2.750 -1.352 2.239", "H -3.136 0.153 1.311", "H -2.437 -1.280 0.463", "H -1.505 2.219 2.675", "H 0.906 0.349 3.881", "H 1.279 -1.838 2.957", "H -0.289 2.686 -0.959", "H -0.860 2.774 0.512", "H -2.240 1.993 -1.130", "H -2.075 0.621 -1.816", "H 1.762 -2.723 -0.868", "H 0.547 -2.323 0.404"], "intermediate 3": ["C 1.615 0.276 2.996", "Sn 1.170 -0.204 0.966", "O 2.306 -1.246 -0.404", "O 0.213 -2.030 1.437", "O -0.497 0.507 0.077", "Sn -1.110 0.362 -1.812", "C -1.270 -1.549 -2.732", "O -0.592 2.083 -2.722", "O -3.057 0.892 -1.535", "O 1.378 -0.039 -2.506", "O 2.154 1.180 -2.450", "O 2.282 1.414 0.093", "O -1.946 -1.375 2.976", "O -2.275 1.237 1.909", "H 2.671 0.038 3.185", "H 1.442 1.351 3.144", "H 0.966 -0.316 3.654", "H 2.115 -2.195 -0.337", "H -0.130 -2.463 0.640", "H -1.046 -1.446 -3.802", "H -0.543 -2.216 -2.250", "H -2.294 -1.915 -2.580", "H 0.381 2.109 -2.799", "H -3.137 1.736 -1.065", "H 1.807 -0.631 -1.800", "H 1.925 2.260 0.403", "H 2.212 1.363 -1.433", "H -1.168 -1.650 2.424", "H -2.123 -0.456 2.682", "H -1.835 1.906 2.454", "H -1.615 1.016 1.191"], "saddle 5": ["C 2.530 0.488 -2.428", "Sn 1.830 -0.477 -0.658", "O 1.682 0.549 1.113", "O 1.015 -2.331 -0.589", "O -0.187 0.315 -0.951", "Sn -1.840 -0.187 0.098", "C -3.691 0.710 -0.445", "O -1.474 -0.834 1.978", "O -1.759 -2.081 -0.689", "O -0.310 1.848 2.212", "O -1.298 1.962 1.164", "O -0.156 2.745 -0.863", "O 0.481 -2.800 2.100", "O 3.648 -1.294 -0.058", "H 3.621 0.377 -2.492", "H 2.251 1.549 -2.378", "H 2.046 0.016 -3.294", "H 2.472 0.424 1.661", "H 0.040 -2.313 -0.737", "H -4.266 0.890 0.473", "H -4.225 0.021 -1.113", "H -3.471 1.657 -0.954", "H -1.174 -0.083 2.521", "H -2.176 -2.738 -0.110", "H -0.227 -2.115 2.133", "H -0.783 2.458 0.343", "H 0.745 3.051 -0.681", "H -0.108 1.471 -0.989", "H 0.787 -2.734 1.165", "H 3.534 -1.901 0.690", "H 0.463 1.356 1.777"], "intermediate 4": ["C 2.820 0.172 -2.592", "Sn 0.838 0.043 -1.805", "O 0.179 2.010 -2.119", "O -0.756 -0.579 -2.890", "O 0.519 0.572 0.179", "Sn -0.949 -0.153 1.780", "C -2.345 -0.807 0.298", "O -1.510 1.822 1.992", "O 0.760 0.007 2.938", "O 0.189 -2.273 1.346", "O 1.395 -2.391 2.134", "O -1.868 -0.985 3.430", "O -1.779 3.044 -0.484", "O 0.945 -1.934 -1.012", "H 2.780 0.697 -3.557", "H 3.228 -0.840 -2.718", "H 3.430 0.744 -1.879", "H 0.082 2.207 -3.063", "H -0.819 -1.546 -2.839", "H -1.896 -1.606 -0.305", "H -3.244 -1.176 0.811", "H -2.591 0.052 -0.339", "H -0.949 2.293 2.627", "H 1.377 0.626 2.518", "H 0.506 1.541 0.235", "H -1.352 -0.828 4.235", "H 1.386 -1.490 2.580", "H -1.090 2.655 -1.077", "H -1.645 2.613 0.394", "H 1.816 -2.325 -1.180", "H 0.544 -2.163 0.359"], "saddle 6": ["C 2.685 -0.198 -2.821", "Sn 0.900 0.387 -1.777", "O 1.028 2.468 -1.803", "O -0.477 0.235 -3.310", "O -0.649 0.828 -0.400", "Sn -1.471 0.148 1.557", "C -3.168 -0.688 0.544", "O 0.521 0.419 2.185", "O -1.916 2.153 1.811", "O -0.447 -1.905 1.121", "O 0.705 -2.167 1.958", "O -1.976 -0.444 3.484", "O 2.175 0.544 0.194", "O 0.438 -1.629 -1.105", "H 2.398 -0.730 -3.740", "H 3.285 -0.859 -2.180", "H 3.262 0.702 -3.075", "H 1.680 2.749 -2.462", "H -1.342 0.571 -3.029", "H -3.758 -1.279 1.259", "H -3.775 0.136 0.143", "H -2.818 -1.328 -0.277", "H 0.591 0.974 2.977", "H -2.255 2.302 2.706", "H -0.777 1.790 -0.439", "H -1.272 -0.231 4.115", "H 0.909 -1.240 2.260", "H 2.765 -0.219 0.306", "H 1.573 0.547 1.009", "H 1.182 -2.234 -1.248", "H 0.005 -1.801 0.039"]}, "run_times": ["search by a learned potential (OrbMol-v2) plus a model of solvation (31 atoms): 1,012 s on 32 vCPUs (AMD EPYC).", "convergence of saddles, with the descents to their ends, by B3LYP-D4 in C-PCM water, in PySCF, 14 runs (31 atoms): 429 to 1,998 s each on 16 vCPUs (AMD EPYC, Intel Xeon).", "relaxation of the lowest candidates by B3LYP-D4 in C-PCM water, in PySCF, 11 runs (31 atoms): 58 to 1,184 s each on 16 vCPUs (AMD EPYC, Intel Xeon).", "search by a learned potential (OrbMol-v2) plus a model of solvation, 7 runs (11 to 31 atoms): 75 to 1,786 s each on 16 vCPUs (AMD EPYC, Intel Xeon).", "vibrations by B3LYP-D4 in C-PCM water, in PySCF, 13 runs (31 atoms): 819 to 1,320 s each on 32 vCPUs (AMD EPYC).", "def2-TZVPD single points in PySCF, in four functionals in SMD water, and in ωB97M-V also in C-PCM and a vacuum, 23 runs (31 atoms): 924 to 1,621 s each on 8 vCPUs (AMD EPYC, Intel Xeon).", "relaxation of the lowest candidates by B3LYP-D4 in C-PCM water, in PySCF (19 atoms): 281 s on 8 vCPUs (AMD EPYC).", "vibrations by B3LYP-D4 in C-PCM water, in PySCF (19 atoms): 412 s on 16 vCPUs (Intel Xeon).", "relaxation of the lowest candidates by B3LYP-D4 in C-PCM water, in PySCF, 5 runs (4 to 12 atoms): 19 to 139 s each on 4 vCPUs (AMD EPYC).", "vibrations by B3LYP-D4 in C-PCM water, in PySCF, 5 runs (4 to 12 atoms): 13 to 251 s each on 4 vCPUs (AMD EPYC, Intel Xeon).", "search by a learned potential (OrbMol-v2) plus a model of solvation, with no result as it stopped with an error: 42 s on 16 vCPUs (Intel Xeon).", "def2-TZVPD single points in PySCF, in four functionals in SMD water, and in ωB97M-V also in C-PCM and a vacuum, 6 runs (4 to 19 atoms): 22 to 623 s each on 4 vCPUs (AMD EPYC, Intel Xeon).", "search by a learned potential (OrbMol-v2) plus a model of solvation (4 atoms): 60 s on 4 vCPUs (AMD EPYC)."]}